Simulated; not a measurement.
{"formula": "PbSe", "space_group": "Fm-3m", "property": "a dopant's or impurity's charge states, levels and formation energy", "of": {"defect": "interstitial N"}, "series": ["Guests between the atoms in PbSe (Fm-3m)", "N between the atoms in different crystals"], "results": {"r²SCAN+rVV10": {"method": {"name": "r²SCAN+rVV10 supercell at one k-point, searched from several starting structures in PBEsol, corrected for its size, and set against HSE06's band edges, with the energies of the states that are stable or nearly so from a larger supercell of 128 atoms at four k-points", "program": "VASP 6.6.1 for the supercells and the alignment of the band edges, and our DFT code for the host's permittivities, gap in HSE06 and competing phases, with our own scripts for the search, the relaxations and the size correction", "known_error": "As it's run here, against 10 measured levels of interstitials (all in Si or Ge), this method was 0.08 eV off on average, or 7% of the gap (18% at worst), where guessing mid-gap is 27% off. Any that it didn't find in the gap (2) count as at its edge. That passed our mark. For impurities of all sorts it missed our pass mark in Ge, since it lacked over a fifth of the levels and it often mistook the change from one guest to another: 29 levels were 24% of the gap off on average, and mostly too high. The tests of the method as it's run here weren't blind: the calculation, and our rules for which values count, were refined after results on those cases had been seen, though nothing was fitted to them. Formation energies were checked only for 8 interstitial 3d metals in Si, and were 0.43 eV (16%) from measured ones on average, and mostly too low.", "formation_energies": "They are VASP's, all raised by 0.08 eV, which is our DFT code's difference from it on single points at a charge of −1, each with its own elements. That is because VASP's PAW files here are lighter."}, "values": {"host_band_gap_in_HSE06_eV": 0.72, "stable_charges": [0, -1], "transition_levels": [{"charges": "0/-1", "rests_on": "a hydrogen-like model with r²SCAN's band mass", "above_valence_band_eV": 0.0, "below_conduction_band_eV": 0.72, "kind": "shallow acceptor"}], "formation_energy_with_fermi_level_at_valence_band_top_eV": {"0": 4.19, "-1": 4.19, "-2": 5.88, "-3": 6.0}, "formation_energy_with_fermi_level_in_mid_gap_eV": 3.83, "growth_for_these_energies": {"favours_the_defect": "most", "chemical_potentials_from_elements_at_0_K_eV": {"N": -1.03}, "in_equilibrium_with": ["N₂ gas at 1000 K and 1 bar"]}}, "bader_charges": {"method": "Bader's partition of r²SCAN+rVV10's density in our DFT code, on VASP's structures and spins, in units of e. They are usually much smaller than formal charges.", "by_the_cell's_charge": {"−1": {"guest": -1.25, "nearest_neighbours": [{"element": "Se", "count": 1, "mean_charge": -0.22, "in_the_perfect_crystal": -0.96}]}}}, "second_code": {"method": "Our DFT code repeated the stable states in r²SCAN+rVV10 as single points on VASP's structures and spins, with its own PAW files and its own energies of the elements. It then searched each for a lower electronic state, with the spin free and the atoms held. The structures, the band edges, any change in a larger supercell and any hydrogen-like estimate are taken from the first calculation, so those aren't checked.", "formation_energy_from_the_elements_in_mid_gap": {"VASP_eV": 2.72, "dft_eV": 2.8, "difference_as_percent": 2.8}, "search_by_charge": {"−1": "It found no state more than 0.05 eV lower."}}}, "HSE06": {"method": {"name": "HSE06 supercell at one k-point, with the atoms relaxed from where r²SCAN+rVV10 left them after a search in PBEsol, and corrected for its size, with r²SCAN+rVV10's changes of energy in a larger supercell of 128 atoms at four k-points", "program": "Our DFT code, after the semilocal runs in VASP 6.6.1, with our own scripts for the search, the relaxations and the size correction", "known_error": "As it's run here, against 9 measured levels of interstitials (all in Si or Ge), this method was 0.13 eV off on average, or 12% of the gap (28% at worst), where guessing mid-gap is 26% off. Any that it didn't find in the gap (2) count as at its edge. That missed our pass mark, since it lacked over a fifth of the levels. It gave no value for 1 more. For impurities of all sorts it missed our pass mark in Ge, since it lacked over a fifth of the levels and it often mistook the change from one guest to another: 30 levels were 24% of the gap off on average, and mostly too high. The tests of the method as it's run here weren't blind: the calculation, and our rules for which values count, were refined after results on those cases had been seen, though nothing was fitted to them."}, "values": {"host_band_gap_eV": 0.72, "stable_charges": [0, -1], "further_charges_may_be_stable": true, "transition_levels": [{"charges": "0/-1", "above_valence_band_eV": 0.01, "below_conduction_band_eV": 0.71, "doubt": "Its hole may be widely spread, which in so small a cell makes it too deep"}]}}, "DD-RSH-CAM": {"method": {"name": "DD-RSH-CAM supercell at one k-point, with the atoms relaxed from where r²SCAN+rVV10 left them after a search in PBEsol, and corrected for its size, with r²SCAN+rVV10's changes of energy in a larger supercell of 128 atoms at four k-points", "program": "Our DFT code, after the semilocal runs in VASP 6.6.1, with our own scripts for the search, the relaxations and the size correction", "known_error": "As it's run here, against 9 measured levels of interstitials (all in Si or Ge), this method was 0.23 eV off on average, or 20% of the gap (54% at worst), and mostly too high, where guessing mid-gap is 26% off. Any that it didn't find in the gap (2) count as at its edge. That missed our pass mark, since it lacked over a fifth of the levels. It gave no value for 1 more. For impurities of all sorts it missed our pass mark in Ge, since it lacked over a fifth of the levels and it often mistook the change from one guest to another: 30 levels were 23% of the gap off on average, and mostly too high. The tests of the method as it's run here weren't blind: the calculation, and our rules for which values count, were refined after results on those cases had been seen, though nothing was fitted to them."}, "values": {"host_band_gap_eV": 0.54, "stable_charges": [0, -1], "transition_levels": [{"charges": "0/-1", "rests_on": "a hydrogen-like model with r²SCAN's band mass", "above_valence_band_eV": 0.0, "below_conduction_band_eV": 0.54, "kind": "shallow acceptor"}]}}}, "agreement": "The functionals r²SCAN+rVV10, HSE06 and DD-RSH-CAM agree that this defect can turn negative (an acceptor level), and that it is stable at a charge of 0 and −1. A level counts here however deep it is, and needn't dope the crystal. Further charges may be stable in HSE06. The one level that can be compared is (0/−1): r²SCAN+rVV10, HSE06 and DD-RSH-CAM put it 0%, 1% and 0% of the way up their gaps, and differ by 1% of the gap. In r²SCAN+rVV10 and DD-RSH-CAM it is taken as shallow, with a hydrogen-like model's depth. These results aren't independent: the hybrids start from r²SCAN+rVV10's structures and spins, or from each other's, and try no other charge, and r²SCAN+rVV10 takes HSE06's band edges.", "formation_energy_from_the_elements_in_mid_gap": {"about": "The guest comes from its element at 0 K, and any atom that it replaces returns to its own, so no compound limits their chemical potentials. The Fermi level is in the middle of HSE06's gap, and each method has its own lowest charge there. The elements have r²SCAN's structures and magnetic orders in each method, but for weak moments and moves worth under 0.05 eV, and any change that r²SCAN found in a larger supercell is added in each. Unless it's noted otherwise, the r²SCAN and rev-vdW-DF2 values are VASP's, shifted by our DFT code's difference from it on single points in r²SCAN. The HSE06 value comes from the same code and supercells as its levels, with no dispersion forces. The rev-vdW-DF2 value comes from single points in VASP on r²SCAN's structures and spins, at each charge within 0.5 eV of the lowest in r²SCAN. HSE06's and rev-vdW-DF2's formation energies haven't been checked against measurements.", "r²SCAN+rVV10": {"program": "VASP, shifted towards our DFT code", "charge": -1, "energy_eV": 2.8}, "HSE06": {"program": "our DFT code", "charge": -1, "energy_eV": 3.16, "by_charge_with_fermi_level_at_valence_band_top_eV": {"0": 3.52, "−1": 3.52}}, "rev-vdW-DF2": {"program": "VASP, shifted towards our DFT code", "charge": -1, "energy_eV": 2.71}, "agreement": {"on_the_sign": "they agree", "spread_eV": 0.45, "spread_as_percent_of_the_mean_size": 16}}, "explaining_quantities": {"about": "These are for the first supercell, and the charges that came out stable, except those whose energy is only an estimate. Each functional relaxes from the last one's structure, and stops once it's predicted to gain under 8 meV more (16 in r²SCAN, after its first step), so distances may be a few hundredths of an Å off its own minimum, or still the last one's. One k-point can split bonds that should be equal, by as much as 6% for a soft centre in a narrow gap, and so a splitting of that size doesn't show a real distortion. A guest's move off its site may be false too. Orbitals are Kohn–Sham ones at the supercell's one k-point, which misses the band edges, and count from that functional's own valence-band top with no correction for the cell's charge, so they aren't transition levels. The nearest atoms needn't all be bonded.", "host_band_edges_on_r²SCAN+rVV10's_structure_with_the_mean_potentials_aligned": {"r²SCAN+rVV10": {"valence_band_top_eV": 0.0, "conduction_band_bottom_eV": 0.57}, "HSE06": {"valence_band_top_eV": -0.12, "conduction_band_bottom_eV": 0.61}}, "host_static_permittivity_in_r²SCAN_principal_values": [215.4, 215.4, 215.4], "r²SCAN+rVV10": {"moments_and_shares": "within VASP's atomic spheres", "by_charge": {"-1": {"nearest_atoms_Å": {"Se": [1.87], "Pb": [2.36, 2.36, 2.38]}, "largest_move_of_a_host_atom_Å": 0.67, "the_cell's_moment_μB": 0, "highest_filled_orbital": {"eV": -0.15, "percent_on_the_guest": 14}, "lowest_empty_orbital": {"eV": 0.93, "percent_on_the_guest": 1}}}}, "HSE06": {"moments_and_shares": "Hirshfeld's and Voronoi's, in our DFT code", "by_charge": {"+1": {"is_settled": false, "nearest_atoms_Å": {"Se": [1.75], "Pb": [2.54, 2.55, 2.58]}, "largest_move_of_a_host_atom_Å": 0.7, "the_cell's_moment_μB": 2, "moment_on_the_guest_μB": 0.62, "highest_filled_orbital": {"eV": -0.28, "percent_on_the_guest": 5}, "lowest_empty_orbital": {"eV": 0.33, "percent_on_the_guest": 22}}, "0": {"nearest_atoms_Å": {"Se": [1.83], "Pb": [2.42, 2.43, 2.44]}, "largest_move_of_a_host_atom_Å": 0.68, "the_cell's_moment_μB": 1, "moment_on_the_guest_μB": 0.26, "highest_filled_orbital": {"eV": -0.26, "percent_on_the_guest": 7}, "lowest_empty_orbital": {"eV": 0.31, "percent_on_the_guest": 18}}, "-1": {"nearest_atoms_Å": {"Se": [1.86], "Pb": [2.34, 2.34, 2.37]}, "largest_move_of_a_host_atom_Å": 0.66, "the_cell's_moment_μB": 0, "highest_filled_orbital": {"eV": -0.24, "percent_on_the_guest": 11}, "lowest_empty_orbital": {"eV": 1.11, "percent_on_the_guest": 1}}}}, "DD-RSH-CAM": {"moments_and_shares": "Hirshfeld's and Voronoi's, in our DFT code", "by_charge": {"-1": {"nearest_atoms_Å": {"Se": [1.85], "Pb": [2.34, 2.34, 2.38]}, "largest_move_of_a_host_atom_Å": 0.64, "the_cell's_moment_μB": 0, "highest_filled_orbital": {"eV": -0.29, "percent_on_the_guest": 9}, "lowest_empty_orbital": {"eV": 0.93, "percent_on_the_guest": 1}}}}}, "structure": {"host": {"relaxed_in": "r²SCAN+rVV10", "relaxed_by": "our DFT code", "cell": {"a": 6.141}, "sites": [["Pb", "4a", 0, 0, 0], ["Se", "4b", 0.5, 0.5, 0.5]], "starting_structure": "a measured one from the Crystallography Open Database"}, "defect_in_r²SCAN+rVV10": {"supercell_vectors_Å": [[9.211, 0.0, -9.211], [0.0, 9.211, -9.211], [9.211, 9.211, 0.0]], "the_16_nearest_atoms_from_the_guest_by_charge_Å": {"-1": [["Se", -1.02, -1.01, 1.2], ["Pb", -0.58, -0.54, -2.22], ["Pb", 2.22, -0.53, 0.59], ["Pb", -0.64, 2.2, 0.65], ["Se", -0.56, 2.57, -2.28], ["Se", 2.57, -0.57, -2.33], ["Se", 2.48, 2.5, 0.81], ["Pb", -0.71, -3.91, 0.73], ["Pb", -3.91, -0.64, 0.78], ["Pb", -0.67, -0.6, 4.06], ["Pb", 2.41, 2.5, -2.37], ["Se", -3.61, -0.58, -2.15], ["Se", -0.57, -3.65, -2.2], ["Se", 2.42, -3.71, 0.8], ["Se", -3.73, 2.41, 0.84], ["Se", 2.41, -0.58, 3.88]]}}}, "notes": {"on all the methods": ["Charges from +3 to −3 were calculated, in a supercell of 54 atoms whose images lie 13.0 Å apart. There, at one mean-value k-point, away from Γ, VASP relaxed 172 defect structures with PBEsol, and then, with r²SCAN+rVV10, the best at each charge that the defect held. A relaxation stops, often at its first step in the second functional, once it is predicted to gain under 4 meV more in the first or 8 meV in the second (16 after its first step), and that gain is counted. One that runs out of steps may have up to 50 meV left. The size correction (after Kumagai and Oba) uses a static permittivity of over 200. Of the structures in PBEsol, 132 began from random places, at charges of +3, +2, +1, 0, −1 and −3, and 21 of these came to no usable end. An earlier best structure at each such charge was also relaxed further in PBEsol, towards a tolerance of 0.2 meV. Where PBEsol left other forms near the best there, the lowest few were relaxed in r²SCAN+rVV10 too. Last, six in PBEsol began from the best structure of a nearby charge. That stage found no clearly lower state that is counted. Since the first supercell's size can decide between close structures, two more of them, at a charge of −1, were relaxed in r²SCAN+rVV10 in a larger one too. No clearly lower state came of that.", "Only its likeliest places and some random ones were calculated, so a lower one may have been missed.", "A guest that takes a host atom's site, and leaves that atom between the others, can count as this defect too, but the search often misses such forms. The values aren't compared with those of the two as separate defects, which may cost less.", "Only the nearest neighbours are listed, so longer bonds may be left out.", "Every value leaves out spin–orbit coupling, which in r²SCAN+rVV10 narrows the host's gap by 0.54 eV (95%).", "The host was relaxed with its symmetry kept. On a coarser k-mesh that both codes took, VASP's gap with the supercell's PAW files differs from our DFT code's in HSE06 by +0.020 eV (+2.7%), and in DD-RSH-CAM by +0.061 eV (+11.4%). The conduction-band bottom is set by our DFT code's gap, so depths below it from VASP's cells would change by as much against VASP's own.", "DD-RSH-CAM's share of exact exchange comes from the electronic permittivity in r²SCAN, and wasn't made self-consistent. Fitted to the screening in the random-phase approximation on r²SCAN's bands, its inverse range is 1.19 Å⁻¹.", "Spin–orbit coupling closes the host's gap in r²SCAN, or nearly does, and may invert its bands, so that gap's change may understate how far the edges move.", "The search can still miss a lower structure. In 91 settled defects of a random sample, twelve further random starting structures at each charge that they held lowered the least energy at some Fermi level by over 0.1 eV in 11, in r²SCAN's first supercell. The median of those falls was 0.4 eV (17% of the gap), and the largest 1.9 eV. Counting unstable charges too, 27 of 424 states fell by over 0.1 eV. This record's search had one more round than was tested there, and how often that still misses a structure wasn't measured.", "To scale any error here, 0.1 eV is 14% of this crystal's gap in HSE06. The tests and other runs of ours that the methods' notes cite mostly used earlier builds of the programs."], "on r²SCAN+rVV10": ["Aligned by the mean electrostatic potential, HSE06's valence-band top lies 0.12 eV below r²SCAN+rVV10's, and its conduction-band bottom 0.03 eV above r²SCAN+rVV10's, whose gap is 0.57 eV with the supercell's settings. Unless it is said below, a deep level stays put while those edges move, so its depth changes by that edge's shift.", "With r²SCAN+rVV10, VASP also relaxed the states that are stable or nearly so in a larger supercell, of 128 atoms whose images lie 17.4 Å apart, and corrected them likewise. That changed their energies by +0.30 eV at +2, +0.14 eV at +1, +0.17 eV at 0 and +0.17 eV at −1. In that cell they and the perfect crystal were last relaxed with four k-points in place of one, which by itself changed their energies by up to 0.04 eV, except that a state with a trapped or a widely spread carrier kept one, and takes that change from a state without it. The results include those changes, while the structures are the first cell's. Any other charge takes the change of the nearest one that was repeated. Counting from the valence-band top, the first cell alone gave (0/−1) shallow, under 0.01 eV from the valence-band top by a hydrogen-like model. A still larger cell might move the formation energy by up to as much again, either way.", "The level (0/−1) is shallow: no deeper state of its hole was found by a search that began in PBEsol, and a hydrogen-like model with a calculated band mass of 0.15 free-electron masses binds it by under 0.01 eV.", "At a charge of −1, it has 1 Se at 1.87 Å.", "At a charge of −3 it or the atoms near it can rearrange, but the best such structure that was found misses being stable by 0.37 eV where it comes nearest: it has 4 Pb at 2.26 Å.", "From its element at 0 K, whatever else that would form, it costs 1.03 eV less.", "These numbers aren't settled, and are only for information. With the Fermi level at the valence-band top, the formation energy came out at 4.28 eV at a charge of +1.", "With the Fermi level at the valence-band top, the formation energy is 4.82 eV at a charge of +3 and 4.55 eV at +2. By these runs those charges are never stable, and in a larger cell the defect may not keep them.", "N₂ is taken as no richer than at 1000 K and 1 bar, and all else is at 0 K.", "The chemical potentials rest on energies at 0 K in r²SCAN+rVV10, by our DFT code, of the elements, the host and any competing phases, each relaxed within its symmetry and searched for lower magnetic states in small cells. Those phases were picked from lists of known and predicted crystals by earlier calculations and learned potentials' estimates, so one may have been missed. Unmeasured cells that seem to be only the host with a little of the guest weren't counted."], "on HSE06": ["Our DFT code then relaxed the perfect cell and eight of the defect's structures in HSE06, on the same lattice but without dispersion forces. The perfect cell's atoms hardly moved. The valence-band top is the perfect cell's highest level, moved by HSE06's step from its k-point to the true top, and the gap of 0.7 eV is HSE06's by our DFT code.", "A carrier is widely spread in the hybrid. In so small a cell such a hole's exchange with itself and the size correction tend to make its level too deep, and it may really be shallow.", "A charge of +1 isn't counted, since its last carriers may belong to the host, and stay near the defect only in so small a cell. But it may be a real state of the defect.", "At each structure's end our DFT code searched for a lower electronic state, with the net spin free. The atoms were held in that search, so it can miss a state that is lower only once they have moved. For the states that count it found none more than 0.03 eV lower.", "With r²SCAN+rVV10, VASP also relaxed the states that are stable or nearly so in a larger supercell, of 128 atoms whose images lie 17.4 Å apart, and corrected them likewise. That changed their energies by +0.30 eV at +2, +0.14 eV at +1, +0.17 eV at 0 and +0.17 eV at −1. In that cell they and the perfect crystal were last relaxed with four k-points in place of one, which by itself changed their energies by up to 0.04 eV, except that a state with a trapped or a widely spread carrier kept one, and takes that change from a state without it. HSE06 wasn't run in that cell, and its energies at those charges are given the same changes. Any other charge takes the change of the nearest one that was repeated.", "As the Fermi level rises through the gap, the defect's charge seems to go from +1 to 0, then −1. (+1/0) isn't settled, and came out 0.00 eV above the valence-band top and 0.72 eV below the conduction-band bottom. (0/−1) lies 0.01 eV above the valence-band top and 0.71 eV below the conduction-band bottom.", "Counting from the valence-band top, the study from r²SCAN+rVV10's energies, in the same gap, has (0/−1) shallow, under 0.01 eV from the valence-band top by a hydrogen-like model.", "At a charge of −1, it has 1 Se at 1.86 Å. At a charge of 0, with one unpaired electron and 43% of the atoms' spin on one N and one Se, it has 1 Se at 1.83 Å. At a charge of +1, with two unpaired electrons and 53% of the atoms' spin on one N and one Se, it has 1 Se at 1.75 Å, and one Se atom has moved 0.7 Å away from it.", "At a charge of −3 it can rearrange, but the best such structure that was found misses being stable by 0.48 eV where it comes nearest: it has 4 Pb at 2.25 Å.", "The defect's own relaxation in HSE06 gained 0.03 eV at +3, 0.04 eV at +2, 0.04 eV at +1, 0.02 eV at 0, 0.02 eV at −1, 0.01 eV at −2 and 0.01 eV at −3. At a charge of 0 a carrier has a wide orbital, which in so small a cell gains up to 0.08 eV too much by exchange with itself, so it may be bound that much less.", "The search can miss holes that are trapped on separate anions, and the hybrid was given a further start for them only where its notes say so, on one choice of atoms. So a state with several holes may lie lower than any here, by some tenths of an eV or more, which would move or add levels on the valence band's side."], "on DD-RSH-CAM": ["Our DFT code then relaxed the perfect cell and eight of the defect's structures in DD-RSH-CAM, on the same lattice but without dispersion forces. The perfect cell's atoms hardly moved. The valence-band top is the perfect cell's highest level, moved by DD-RSH-CAM's step from its k-point to the true top, and the gap of 0.5 eV is DD-RSH-CAM's by our DFT code. DD-RSH-CAM's share of exact exchange falls from 100% at short range to 6% at long range, which is the inverse of the crystal's electronic permittivity, and is half way between at 0.4 Å.", "At each structure's end our DFT code searched for a lower electronic state, with the net spin free. The atoms were held in that search, so it can miss a state that is lower only once they have moved. For the states that count it found none more than 0.03 eV lower.", "With r²SCAN+rVV10, VASP also relaxed the states that are stable or nearly so in a larger supercell, of 128 atoms whose images lie 17.4 Å apart, and corrected them likewise. That changed their energies by +0.30 eV at +2, +0.14 eV at +1, +0.17 eV at 0 and +0.17 eV at −1. In that cell they and the perfect crystal were last relaxed with four k-points in place of one, which by itself changed their energies by up to 0.04 eV, except that a state with a trapped or a widely spread carrier kept one, and takes that change from a state without it. DD-RSH-CAM wasn't run in that cell, and its energies at those charges are given the same changes. Any other charge takes the change of the nearest one that was repeated.", "As the Fermi level rises through the gap, the defect's charge goes from 0 to −1. (0/−1) is shallow: no deeper state of its hole was found, and a hydrogen-like model with a calculated band mass of 0.15 free-electron masses binds it by under 0.01 eV. No positive state was found to be stable in the gap (though the crossing (+1/−1) lies only 0.04 eV inside the valence band).", "Counting from the valence-band top, the study from r²SCAN+rVV10's energies, in HSE06's gap of 0.7 eV, has (0/−1) shallow, under 0.01 eV from the valence-band top by a hydrogen-like model.", "At a charge of −1, it has 1 Se at 1.85 Å.", "At a charge of −3 it can rearrange, but the best such structure that was found misses being stable by 0.64 eV where it comes nearest: it has 4 Pb at 2.25 Å.", "The defect's own relaxation in DD-RSH-CAM gained 0.02 eV at +3, 0.03 eV at +2, 0.03 eV at +1, 0.02 eV at 0, 0.02 eV at −1, 0.01 eV at −2 and 0.01 eV at −3.", "A shallow level's depth isn't the hybrid's own, since the model takes the mass and permittivity that the study in r²SCAN used."]}, "run_times": ["HSE06 single point, with a search for lower states, in our DFT code (54 atoms): 1,071 s on 8 vCPUs (Intel Xeon).", "HSE06 relaxation, with a search for lower states, in our DFT code, 9 runs (54 to 55 atoms): 498 to 4,642 s each on 8 vCPUs (AMD EPYC, Intel Xeon).", "HSE06 band edges of the host in our DFT code (2 atoms): 19 s on 16 vCPUs (Intel Xeon).", "DD-RSH-CAM single point, with a search for lower states, in our DFT code (54 atoms): 1,239 s on 8 vCPUs (Intel Xeon).", "DD-RSH-CAM relaxation, with a search for lower states, in our DFT code, 9 runs (54 to 55 atoms): 344 to 9,264 s each on 8 vCPUs (AMD EPYC, Intel Xeon).", "DD-RSH-CAM band edges of the host in our DFT code (2 atoms): 31 s on 16 vCPUs (Intel Xeon).", "HSE06 single point of a reference in our DFT code (2 atoms): 8 s on 8 vCPUs (AMD EPYC).", "r²SCAN+rVV10 single point, with a search for lower states, in our DFT code, 2 runs (54 to 55 atoms): 74 to 111 s each on 8 vCPUs (Intel Xeon).", "r²SCAN+rVV10 single point of a reference in our DFT code (2 atoms): 3 s on 8 vCPUs (AMD EPYC)."]}